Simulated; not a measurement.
{"formula": "LaCu2Zn2", "space_group": "I4/mmm", "property": "relaxed structure and formation energy", "method": {"name": "r²SCAN", "program": "dft", "known_error": "On alloys and other crystals with few anions or none in our tests, it missed measured formation enthalpies by 0.05 eV per atom and volumes by 1.5% on average. Its competing phases and elements may have used any of our builds. Put on one zero, their energies agreed within 0.13 meV per atom in nine of ten, but about one magnetic run in fifty ended in another state."}, "notes": ["A learned potential took the relaxation's first steps, and DFT finished it. No distortion of lower symmetry was looked for, except any that an order of spins or orbitals brings, so the crystal may be unstable against one.", "The hull is built from a list of measured and predicted phases of these elements, in the same method. Most of those were relaxed by a learned potential and then loosely by DFT, which in a few left the potential's cell as it was.", "In our tests the cohesive energies of 22 transition metals missed by 0.4 eV per atom on average, and a compound carries its elements' errors in proportion.", "The states at the Fermi level are averaged over about 0.1 eV.", "The formation energy is relative to double hcp La, fcc Cu and hcp Zn.", "Our list of phases has no other structure of this formula, so none was compared."], "structure": {"cell": {"a": 4.472, "c": 9.079}, "sites": [["La", "2a", 0, 0, 0], ["Cu", "4d", 0, 0.5, 0.25], ["Zn", "4e", 0, 0, 0.3637]], "relaxed_in": "r²SCAN", "before_relaxation": {"source": "a calculated one from the Alexandria database", "space_group": "I4/mmm", "cell": {"a": 4.521, "c": 9.132}, "sites": [["La", "2a", 0, 0, 0], ["Cu", "4d", 0, 0.5, 0.25], ["Zn", "4e", 0, 0, 0.3638]]}}, "values": {"formation_energy_eV_per_atom": -0.238, "energy_above_hull_meV_per_atom": 51, "cohesive_energy_eV_per_atom": 3.17, "band_gap_eV": 0.0, "states_at_fermi_level_per_eV_per_atom": 0.64, "unenhanced_sommerfeld_coefficient_mJ_per_K2_per_mol_of_atoms": 1.5, "density_g_per_cm3": 7.26, "volume_Å3_per_atom": 18.15, "magnetic_order": "none", "dimensions_of_bonding": 3, "is_polar": false, "nearest_neighbours_Å": {"Cu–Zn": 2.46, "La–Cu": 3.19}, "neighbours": {"La": "8 Cu at 3.19 Å and 10 Zn (2 at 3.30 and 8 at 3.40 Å)", "Cu": "4 Zn at 2.46 Å, 4 Cu at 3.16 Å and 4 La at 3.19 Å", "Zn": "4 Cu at 2.46 Å, 1 Zn at 2.48 Å and 5 La (1 at 3.30 and 4 at 3.40 Å)"}, "lowest_mixture_of_other_formulas": [{"formula": "LaCu2Zn3", "space_group": "P6/mmm", "share_of_atoms": 0.8, "formation_energy_eV_per_atom": -0.313, "structure_is_by_analogy": true}, {"formula": "LaCu2", "space_group": "P6/mmm", "share_of_atoms": 0.2, "formation_energy_eV_per_atom": -0.195, "structure_is_from": "the Materials Project"}], "energy_above_that_mixture_meV_per_atom": 51}, "notes_on_the_results": {"notes": ["No lower state came from starting with parallel or opposed spins. The first, coarse run had moments, which died in the relaxation."]}, "run_times": {"relaxation_and_ground_state": ["The learned potential PET-MAD, first guess at the structure, which DFT may not use (5 atoms): 11 s on 4 vCPUs (Intel Xeon).", "r²SCAN single point, 11 runs: from 5 s (5 atoms, 400 k-points, light settings) to 23 s (10 atoms, 216 k-points, spin-polarised, light settings) on 4 vCPUs (Intel Xeon), summing to 1.8 min.", "r²SCAN single point (10 atoms, 256 k-points, spin-polarised, light settings): 13 s on 16 vCPUs (Intel Xeon).", "r²SCAN relaxation, 2 runs (5 atoms, 400 k-points, spin-polarised, 6 steps): 20 to 24 s each on 4 vCPUs (Intel Xeon).", "r²SCAN single point with band energies (5 atoms, 600 k-points, bands at 210 k-points): 16 s on 4 vCPUs (Intel Xeon).", "Together these used 15 vCPU-minutes."]}}